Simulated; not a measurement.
{"formula": "V3O4F2", "space_group": "P1", "property": "relaxed structure and formation energy", "method": {"name": "r²SCAN+U (U = 1 eV on V)", "program": "dft", "known_error": "On oxides and halides with a U in our tests, it missed measured formation enthalpies by 0.03 eV per atom and volumes by 1% on average. Its competing phases and elements may have used any of our builds. Put on one zero, their energies agreed within 0.13 meV per atom in nine of ten, but about one magnetic run in fifty ended in another state."}, "notes": ["A learned potential took the relaxation's first steps, and DFT finished it. No distortion of lower symmetry was looked for, except any that an order of spins or orbitals brings, so the crystal may be unstable against one.", "The hull is built from a list of measured and predicted phases of these elements, in the same method. Most of those were relaxed by a learned potential and then loosely by DFT, which in a few left the potential's cell as it was.", "The energies of the metals with a U, and of O₂, F₂ and Cl₂, each have a shift that is fitted to measured formation enthalpies.", "In our tests on fluorides of Cr and Co, the method favoured the metal's higher valence by about 0.2 eV per metal atom, which bears on the energy above the hull.", "A label such as V1 counts that element's sites, in the structure's order.", "The formation energy is relative to V's fitted energy, O₂'s fitted energy and F₂'s fitted energy.", "In our tests on oxides, the gap in r²SCAN with a U missed measured ones by 0.5 eV on average, and was about as often too wide as too narrow.", "r²SCAN+U can choose the wrong magnetic order, or give one to a crystal that really has none."], "caution": "Some of these results are doubtful; see the notes after them.", "values": {"formation_energy_eV_per_atom": -2.702, "energy_above_hull_meV_per_atom": 27, "band_gap_eV": 0.21, "gap_is_direct": false, "least_direct_gap_eV": 0.26, "density_g_per_cm3": 4.43, "volume_Å3_per_atom": 10.61, "magnetic_order": "ferromagnetic", "kind_of_order_is_decided_in_this_method": true, "net_moment_μB_per_formula_unit": 5.0, "dimensions_of_bonding": 3, "is_polar": true, "nearest_neighbours_Å": {"V–O": 1.8, "V–F": 2.02}, "neighbours": {"V1 and V2": "3 O at 1.91 to 1.97 Å and 3 F at 2.02 to 2.06 Å [VO₃F₃ octahedron, angles 82 to 101°]", "V3": "4 O (2 at 1.94, 1 at 1.97 and 1 at 1.98 Å) and 2 F at 2.03 and 2.04 Å [VO₄F₂ octahedron, angles 79 to 100°]", "V4": "5 O at 1.92 to 2.05 Å and 1 F at 2.13 Å [VO₅F octahedron, angles 77 to 102°]", "V5": "5 O at 1.80 to 1.95 Å and 1 F at 2.31 Å [VO₅F octahedron, uneven bonds, angles 80 to 99°]", "V6": "4 O at 1.82 to 1.93 Å and 2 F at 2.05 and 2.14 Å [VO₄F₂ octahedron, uneven bonds, angles 82 to 104°]", "O1, O2, O3, O4, O5 and O6": "3 V at 1.82 to 2.05 Å", "O7 and O8": "3 V at 1.80 to 1.97 Å", "F1": "3 V (1 at 2.02, 1 at 2.06 and 1 at 2.31 Å)", "F2 and F4": "3 V at 2.02 to 2.05 Å", "F3": "3 V (1 at 2.02, 1 at 2.13 and 1 at 2.14 Å)"}, "shortest_distances_of_other_pairs_Å": {"V–V": 2.96}, "lowest_mixture_of_other_formulas": [{"formula": "V2O3F", "space_group": "Imma", "share_of_atoms": 0.667, "formation_energy_eV_per_atom": -2.67, "structure_is_from": "the Materials Project"}, {"formula": "VOF", "space_group": "Pmn2_1", "share_of_atoms": 0.333, "formation_energy_eV_per_atom": -2.847, "structure_is_from": "our own calculations"}], "energy_above_that_mixture_meV_per_atom": 27}, "structure": {"cell": {"a": 4.604, "b": 5.517, "c": 7.555, "alpha": 85.79, "beta": 87.46, "gamma": 86.85}, "sites": [["V", "1a", 0, 0, 0], ["V", "1a", -0.0061, 0.3296, 0.6551], ["V", "1a", 0.5016, 0.8298, 0.6604], ["V", "1a", 0.5216, 0.1838, 0.3368], ["V", "1a", 0.5397, 0.5304, 0.0068], ["V", "1a", 0.9812, 0.652, 0.3252], ["O", "1a", 0.2998, 0.4853, 0.225], ["O", "1a", 0.3073, 0.8008, 0.8942], ["O", "1a", 0.3117, 0.1307, 0.5657], ["O", "1a", 0.7012, 0.5325, 0.7678], ["O", "1a", 0.6936, 0.2117, 0.0937], ["O", "1a", 0.7181, 0.8629, 0.4283], ["O", "1a", 0.803, 0.7093, 0.0989], ["O", "1a", 0.8101, 0.373, 0.4294], ["F", "1a", 0.1959, 0.3002, 0.8946], ["F", "1a", 0.2009, 0.6297, 0.557], ["F", "1a", 0.2019, 0.9722, 0.2338], ["F", "1a", 0.8071, 0.0285, 0.7631]], "relaxed_in": "r²SCAN+U (U = 1 eV on V)", "before_relaxation": {"source": "a calculated one from the Materials Project", "space_group": "P1", "cell": {"a": 4.694, "b": 5.634, "c": 7.665, "alpha": 85.6, "beta": 87.18, "gamma": 87.17}, "sites": [["V", "1a", 0, 0, 0], ["V", "1a", 0.0009, 0.3349, 0.6547], ["V", "1a", 0.5015, 0.8376, 0.6619], ["V", "1a", 0.5245, 0.1899, 0.3332], ["V", "1a", 0.5305, 0.5265, 0.0039], ["V", "1a", 0.9762, 0.6602, 0.3223], ["O", "1a", 0.3039, 0.492, 0.2207], ["O", "1a", 0.3087, 0.8061, 0.8967], ["O", "1a", 0.3141, 0.1376, 0.5636], ["O", "1a", 0.6963, 0.5338, 0.7727], ["O", "1a", 0.704, 0.2186, 0.0924], ["O", "1a", 0.7202, 0.8672, 0.4282], ["O", "1a", 0.8058, 0.7097, 0.1008], ["O", "1a", 0.8125, 0.3817, 0.4291], ["F", "1a", 0.1993, 0.3034, 0.8939], ["F", "1a", 0.1992, 0.6382, 0.5564], ["F", "1a", 0.2051, 0.9739, 0.2319], ["F", "1a", 0.8092, 0.0354, 0.7622]]}}, "notes_on_the_results": {"notes": ["Through their 3 O and 3 F, V1 and V2 each share edges with 2 V, and corners with 8 V (V–O/F–V 126 to 133°). Through their 4 O and 2 F, V3 and V6 each share edges with 2 V, and corners with 8 V (V–O/F–V 127 to 135°). Through their 5 O and 1 F, V4 and V5 each share edges with 2 V, and corners with 8 V (V–O/F–V 126 to 135°).", "Another structure of this formula, one from the Materials Project in space group Pmn2_1, lies 26 meV per atom below the crystal. That structure has a formation energy of −2.728 eV per atom and 10.5 Å³ per atom, and is listed with 18 atoms in its primitive cell. On its own mesh of k-points, that structure's gap is 0.2 eV in r²SCAN+U (a full calculation may find another magnetic order, and a gap that differs by about 1 eV).", "Occupations of the d shells' natural orbitals, out of 1 for each spin, with U = 1 eV on V: V1, majority 0.99, 0.95, 0.29, 0.21, 0.17 and minority 0.22, 0.15, 0.11, 0.08, 0.05; V2, majority 0.99, 0.92, 0.30, 0.22, 0.17 and minority 0.23, 0.15, 0.11, 0.08, 0.05; V3, majority 0.94, 0.91, 0.33, 0.19, 0.14 and minority 0.25, 0.16, 0.10, 0.08, 0.07; V4, majority 0.94, 0.89, 0.30, 0.23, 0.18 and minority 0.23, 0.19, 0.11, 0.07 × 2. Other sites are left out.", "The electrons with a U may settle in several states, and this is the lowest that a search found in this cell.", "The band gap is indirect, from a point near k = (−0.02, 0.37, 0.29) to the zone-boundary point k = (0.5, 0.5, 0.5). Both edges of the gap belong to the majority spin. The least direct gap within one spin lies at Γ. Here k is in the reciprocal axes of the conventional cell."]}, "run_times": {"relaxation_and_ground_state": ["The learned potential PET-OMat, first guess at the structure, which DFT may not use (18 atoms): 6 s on 4 vCPUs (AMD EPYC).", "r²SCAN+U single point, 56 runs: from 14 s (18 atoms, 96 k-points, light settings) to 4.1 min (36 atoms, 96 k-points, spin-polarised) on 16 vCPUs (Intel Xeon), summing to 41 min.", "r²SCAN+U single point, 2 runs (18 atoms, 24 k-points, spin-polarised, light settings): 25 to 27 s each on 4 vCPUs (Intel Xeon).", "r²SCAN+U search for the lowest filling of the orbitals, 2 runs (18 atoms, 18 k-points, spin-polarised, light settings): 38 s to 5.2 min each on 4 vCPUs (Intel Xeon).", "r²SCAN+U relaxation, 7 runs (spin-polarised): from 77 s (18 atoms, 96 k-points, 7 steps) to 2.2 min (36 atoms, 48 k-points, 9 steps) on 16 vCPUs (Intel Xeon), summing to 11 min.", "r²SCAN+U single point with band energies, 3 runs (18 atoms, 192 k-points, spin-polarised): from 50 s (bands at 67 k-points) to 2.4 min (bands at 30 k-points) on 16 vCPUs (Intel Xeon), summing to 4.7 min.", "Together these used 16 vCPU-hours."]}}